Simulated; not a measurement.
{"material": "amorphous As₃₀Ge₂₄Te₄₆", "nominal_atomic_percent": {"As": 30.0, "Ge": 24.0, "Te": 46.0}, "how_its_cells_were_made": "A learned potential (a NEP) cooled 6 melts of about 100 atoms (starting temperature 1200 K) at 0.7 K/ps, under 0.3 GPa, and another, PET-MAD, annealed them. VASP, in r²SCAN+rVV10 without spin, then relaxed each glass's atoms and volume at 0 K. The melts were cooled under a load, which was chosen to bring six trial glasses near their measured densities. So fast a quench leaves more disorder than a real glass has, and the composition may really crystallise or unmix.", "cell": "Number 5 of 6. One cell's values scatter about the glass's.", "atoms_in_the_cell": {"As": 30, "Ge": 24, "Te": 46}, "structure": {"method": "A learned potential's quench, last relaxed in r²SCAN+rVV10 by our DFT code.", "cubic_cell_side_angstrom": 14.644, "positions_angstrom": {"As": [[14.43, 1.53, 10.0], [4.05, 4.21, 12.86], [4.74, 1.92, 0.63], [13.32, 4.79, 2.17], [3.59, 0.6, 10.69], [6.77, 6.25, 14.14], [2.53, 2.54, 11.83], [13.85, 0.52, 1.57], [7.94, 3.41, 2.68], [10.52, 7.63, 9.23], [13.7, 13.27, 4.61], [13.61, 9.16, 9.45], [1.36, 14.3, 10.2], [1.53, 13.95, 7.73], [0.9, 6.86, 9.42], [6.16, 6.88, 3.28], [13.47, 11.49, 1.13], [5.08, 5.79, 1.33], [8.14, 8.34, 9.23], [12.48, 13.33, 2.42], [11.24, 9.96, 8.92], [8.31, 10.89, 9.41], [4.08, 3.32, 4.4], [14.27, 12.34, 7.56], [0.47, 11.19, 9.56], [11.31, 10.93, 0.01], [8.06, 12.29, 13.01], [12.11, 11.58, 12.38], [1.37, 1.48, 13.75], [0.02, 0.88, 4.01]], "Ge": [[6.59, 1.98, 10.03], [7.53, 4.08, 12.87], [1.93, 8.14, 7.58], [6.14, 12.19, 14.55], [6.49, 9.24, 2.61], [0.4, 3.83, 10.95], [10.6, 7.02, 6.74], [5.5, 3.54, 2.33], [10.3, 7.16, 13.22], [4.36, 0.05, 2.2], [4.1, 7.93, 4.2], [11.96, 4.12, 5.55], [9.21, 13.99, 10.39], [2.14, 7.6, 11.45], [13.43, 9.5, 11.94], [12.45, 1.92, 4.42], [4.48, 5.21, 10.63], [6.78, 8.71, 12.53], [13.14, 0.79, 11.93], [0.72, 9.73, 3.95], [8.79, 10.14, 5.79], [12.32, 1.07, 7.79], [8.91, 14.43, 2.27], [10.77, 2.77, 9.17]], "Te": [[8.38, 0.96, 8.37], [5.01, 10.37, 4.44], [6.18, 3.66, 5.92], [4.39, 1.83, 8.48], [2.2, 8.16, 2.44], [0.39, 4.45, 4.01], [8.05, 1.74, 0.62], [10.61, 1.2, 11.86], [11.37, 5.76, 3.62], [10.09, 4.73, 12.36], [2.27, 2.81, 1.16], [1.54, 12.25, 4.24], [7.83, 1.77, 4.71], [3.82, 0.71, 4.64], [11.05, 0.08, 5.59], [8.88, 7.07, 0.8], [2.45, 4.6, 8.97], [7.92, 7.77, 6.58], [13.91, 4.99, 7.07], [0.28, 1.44, 6.95], [6.15, 11.04, 11.07], [9.8, 4.37, 6.97], [9.55, 9.33, 12.01], [2.11, 5.88, 13.44], [3.7, 6.6, 6.41], [12.86, 7.54, 13.59], [10.12, 13.35, 0.03], [12.38, 13.4, 9.07], [7.18, 0.01, 12.13], [2.64, 12.94, 1.25], [8.93, 10.1, 3.15], [1.33, 9.78, 12.64], [11.37, 10.23, 6.26], [4.05, 13.33, 13.47], [7.38, 11.85, 7.15], [11.91, 2.35, 1.85], [12.65, 4.85, 9.66], [2.75, 10.46, 8.4], [7.0, 4.76, 10.12], [6.51, 13.07, 2.4], [5.35, 9.71, 0.2], [14.49, 8.43, 6.04], [14.02, 13.24, 13.16], [13.0, 9.58, 2.88], [13.78, 2.9, 13.44], [4.64, 7.8, 10.65]]}}, "density": {"method": "The volume that VASP's r²SCAN+rVV10 gave after the learned potential's quench.", "known_error": "It was about 4% under the measured density in 32 chalcogenide glasses and films.", "g_per_cm3": 5.21}, "thermal_conductivity": {"method": "Calculated by the harmonic theory of Allen and Feldman, in r²SCAN+rVV10 without spin, by our plane-wave PAW DFT code. That relaxed the cell's atoms again at its volume, to 0.003 eV/Å, and found its force constants by perturbation theory, at 300 eV and Γ. They were interpolated to 4×4×4 wavevectors. The long-ranged forces of the Born charges are left out in this cell, where the filled and empty levels at that k-point, which may be a defect's, lie within 0.5 eV, and the levels there are smeared by 0.05 eV. A mode's diffusivity sums its couplings to the others by the heat flux, and we gave that sum's delta function a Gaussian's standard deviation of 0.35 meV, which is four spacings of the lower half of the modes. The modes have Bose–Einstein statistics, and the structure is frozen at every temperature. Anharmonicity, the long free paths of sound waves, any electrons' heat and a film's interfaces are left out.", "known_error": "It usually reads low, and it failed its check on changes. For about 35 chalcogenide glasses and films at room temperature, it gave a median of about 0.75 of the measured value, and 0.6 to 1.15 for eight in ten. Most bulk selenides read about 0.7, as did Ge₂Sb₂Te₅, the best-measured film, while one laboratory's films and two Te-rich glasses mostly read high. It followed the changes among bulk Ge–Ga–Se glasses, but among like tellurides it did worse than assuming none. Other temperatures are unchecked, and many such glasses soften or crystallise below 600 K.", "at_300_k_w_per_m_k": 0.128, "along_x_y_and_z_at_300_k_w_per_m_k": [0.115, 0.135, 0.134], "by_temperature_w_per_m_k": {"100 K": 0.118, "150 K": 0.124, "200 K": 0.126, "250 K": 0.128, "300 K": 0.128, "400 K": 0.129, "500 K": 0.129, "600 K": 0.129}}, "run_times": ["r²SCAN+rVV10 relaxation, perturbation theory and Allen–Feldman sums in our DFT code (100 atoms): 993 s on 16 vCPUs (AMD EPYC)."]}